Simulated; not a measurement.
{"formula": "Cu2HgSiTe2Se2", "space_group": "Fmm2", "property": "orbital make-up of the electronic states", "method": {"name": "r²SCAN+rVV10, with Löwdin's projections of the states", "program": "our DFT code", "known_error": "In our tests on 61 crystals, our DFT code and VASP agreed within 0.05 eV on a centre and 1 point on a share nine times in ten, but another choice of orbitals often changes a share by 10 to 60% of itself, and typically moves a centre by 0.1 eV, or by 0.3 for an early metal's d and 0.7 for a metal's p."}, "notes": ["Our DFT code projects the states on free atoms' orbitals, made orthogonal by Löwdin's method, and our own script averages over energy, so counts and shares are approximate.", "A shell's centre is the mean energy of the middle 80% of its filled states, over all its element's atoms, and its marks are the means around their 10% and 90% points. Its count includes its share of the bonds, so a formally empty shell has one too.", "Energies are from the valence-band top, and states are counted down to −12 eV, or −17 for Hg 5d, Si 3p, Te 5s, Te 5p and Se 4p. A shell may have gaps between its marks, so its centre is a mean and needn't be a level. Weight in a distant band can pull a mark far out, and the centre too.", "The shares of the highest filled and the lowest empty state are means over any states that are degenerate with them. Those within 0.3 eV can differ, since a flatter band nearby can outweigh that state.", "These states are calculated without spin–orbit coupling, which would split Hg 5d, Se 4p and Te 5p, and could mix or swap the make-up of the band edges.", "The remaining notes are on the crystal's structure and ground state.", "r²SCAN+rVV10 puts Cu's and Ag's filled d levels too high, so such a compound's gap is typically 0.6 to 1.1 eV too narrow, and can close.", "With spin–orbit coupling a gap in r²SCAN+rVV10 is usually too narrow, so it needn't be nearer the real one than the gap without."], "caution": "Some of these results are doubtful; see the notes after them.", "structure": {"cell": {"a": 8.385, "b": 8.45, "c": 11.228}, "sites": [["Cu", "8b", 0.25, 0.25, 0], ["Hg", "4a", 0, 0, 0.2388], ["Si", "4a", 0, 0, 0.7257], ["Te", "8c", 0, 0.2257, 0.873], ["Se", "8d", 0.2225, 0, 0.6039]], "relaxed_in": "r²SCAN+rVV10", "starting_structure": "a calculated one from the Open Quantum Materials Database"}, "values": {"filled_shells": {"Cu 3d": {"electrons_per_atom": 9.8, "centre_eV": -2.13, "lower_mark_eV": -3.6, "upper_mark_eV": -1.0}, "Hg 5d": {"electrons_per_atom": 10.0, "centre_eV": -7.34, "lower_mark_eV": -7.7, "upper_mark_eV": -6.5}, "Si 3p": {"electrons_per_atom": 2.4, "centre_eV": null, "lower_mark_eV": null, "upper_mark_eV": -2.1}, "Te 5s": {"electrons_per_atom": 1.8, "centre_eV": -11.81, "lower_mark_eV": -12.6, "upper_mark_eV": -6.4}, "Te 5p": {"electrons_per_atom": 4.5, "centre_eV": -3.31, "lower_mark_eV": -6.4, "upper_mark_eV": -0.7}, "Se 4p": {"electrons_per_atom": 4.7, "centre_eV": -3.78, "lower_mark_eV": -6.6, "upper_mark_eV": -1.0}}, "shares_within_0.3_eV_of_the_valence_band_top_percent": {"Te 5p": 42, "Cu 3d": 35, "Se 4p": 17, "Hg 5d": 1, "Si 3p": 1, "the rest": 4}, "shares_within_0.3_eV_of_the_conduction_band_bottom_percent": {"Te 5p": 18, "Se 4p": 13, "Cu 3d": 7, "Si 3p": 6, "Te 5s": 2, "the rest": 53}, "shares_of_the_highest_filled_state_percent": {"Te 5p": 49, "Cu 3d": 33, "Se 4p": 14, "Hg 5d": 1, "the rest": 3}, "shares_of_the_lowest_empty_state_percent": {"Te 5p": 15, "Se 4p": 10, "Cu 3d": 7, "Si 3p": 7, "Te 5s": 2, "the rest": 60}}, "ground_state": {"method": "r²SCAN+rVV10", "program": "our DFT code", "energy_above_hull_meV_per_atom": 37, "magnetic_order": "none"}, "notes_on_the_results": {"notes": ["Part of Si 3p lies far down, among the s bands, which pull its lower mark down to −13.2 eV, and can pull its centre too, which comes out at −5.98 eV, so neither is given as a value.", "The rest of the states lies in shells that aren't named, such as most elements' outer s, or in no orbital, as between the atoms. At the conduction-band bottom it is so large that the named shells are a poor description. Most metals' empty p shells aren't projected on, so their neighbours' counts and shares take in part of that weight."]}, "run_times": {"this_property": ["Our DFT code, r²SCAN+rVV10 single point with density of states (8 atoms, 6×6×6 k-mesh, 11×11×11 k-mesh for the density of states): 35 s on 16 vCPUs (AMD EPYC)."]}}